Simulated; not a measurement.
{"formula": "SmPO4", "space_group": "P2_1/c", "property": "band gap under pressure", "method": {"name": "r²SCAN, from cells of slightly less and more volume with the shape and atoms relaxed, at 0 K", "program": "our DFT code", "known_error": "In our tests of r²SCAN on nine mostly stiff crystals without moments, the gap's dE/d ln V was on average 1.0 eV from the measured one and its dE/dP 7 meV per GPa, though a soft crystal's error per GPa can be many times that; none of those tests used our PAW files with 4f in the core."}, "notes": ["With 4f held in the core, the band edges are those of the other electrons, and the real crystal may have a 4f level between them.", "The remaining notes are on the crystal's structure and ground state.", "Sm is calculated as trivalent, with its 4f electrons held in the core, so their moment and levels are left out. Its PAW file is pslibrary's, regenerated with an added f projector that was set by agreement with VASP.", "Sm's empty 4f level may really lie below the conduction band, and narrow the gap.", "The gap in r²SCAN is usually too narrow, unless a real 4f level lies inside it."], "values": {"gap_slope_with_pressure_meV_per_GPa": 29.2, "gap_slope_with_log_volume_eV": -3.8, "least_direct_gap_slope_with_log_volume_eV": -4.33, "hydrostatic_bulk_modulus_GPa": 130}, "measured": ["The measured bulk modulus is 127 GPa, on a polycrystal (quoted by Chong et al., RSC Advances, 2024).", "Crystals usually soften as they warm, so a modulus that is measured at room temperature tends to lie below the true one at 0 K.", "Measured: bulk modulus 127 GPa (polycrystal)."], "structure": {"cell": {"a": 6.35, "b": 6.899, "c": 8.049, "beta": 126.07}, "sites": [["Sm", "4e", 0.1846, 0.1559, 0.2824], ["P", "4e", 0.3104, 0.6615, 0.1975], ["O", "4e", 0.1183, 0.6656, 0.6174], ["O", "4e", 0.1878, 0.5034, 0.2501], ["O", "4e", 0.3396, 0.6025, 0.0277], ["O", "4e", 0.4097, 0.2109, 0.1223]], "relaxed_in": "r²SCAN", "starting_structure": "a measured one from the Crystallography Open Database"}, "ground_state": {"method": "r²SCAN", "program": "our DFT code", "energy_above_hull_meV_per_atom": 0, "band_gap_eV": 6.43, "magnetic_order_without_4f_moments": "none"}, "notes_on_the_results": {"notes": ["With 2% less and more volume (steps of 0.02 in ln V), and the shape and atoms relaxed, the pressure changes by +2.73 and −2.47 GPa, which is a bulk modulus of 130 GPa. Each 1% of volume changes a by 0.26%, b by 0.33% and c by 0.25%, and the angles too.", "The r²SCAN gap changes by +76 meV when squeezed and by −76 meV when stretched, so dE/d ln V is −3.80 eV and dE/dP is 29.2 meV per GPa.", "The least direct gap changes by +89 meV when squeezed and by −84 meV when stretched, so its dE/d ln V is −4.33 eV and its dE/dP is 33.3 meV per GPa."]}, "run_times": {"this_property": ["Our DFT code, r²SCAN relaxation in a fixed cell, 9 runs (24 atoms, 144 k-points): from 19 s (3 steps) to 38 s (4 steps) on 16 vCPUs (AMD EPYC), summing to 3.9 min.", "Our DFT code, r²SCAN single point with band energies, 3 runs (24 atoms, 36 k-points, bands at 59 k-points): 9 to 10 s each on 16 vCPUs (AMD EPYC), summing to 29 s.", "Together these used 70 vCPU-minutes."]}}